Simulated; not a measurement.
{"formula": "Li2NpO4", "space_group": "Pnma", "property": "effective masses", "method": {"name": "r²SCAN without spin–orbit coupling or phonons, as the bare bands' conductivity masses, averaged over each edge's carriers at 300 K", "program": "The DFT code and BoltzTraP2 26.3.1"}, "notes": ["A carrier's mass is the harmonic mean over directions.", "The distance to the next band is the least at one k-point, among the states within 0.1 eV of the edge.", "The moments are held in their order, which a real crystal may have lost at 300 K. Another order, even of nearly the same energy, can halve or double a heavy mass.", "Values are capped at 50 mₑ. A heavier mass is only rough, and the interpolation's noise can make it far too light.", "In reality an actinide's 5f bands are much changed by spin–orbit coupling and by correlation, which are left out, so the figures for any edge that is made of them are only a rough guide.", "Coordinates of k are in the reciprocal axes of the conventional cell.", "The remaining notes are on the crystal's structure and ground state.", "A partly filled 5f shell has several states in r²SCAN, and a calculation can end in one that is up to 0.1 eV per atom above the lowest, with another gap and another ranking of the magnetic orders.", "The ground state's moments on neptunium are the spins alone, without the orbital moments that spin–orbit coupling brings. The real moments on neptunium, and their order, may be quite different, or they may vanish.", "r²SCAN puts the filled 5f levels of neptunium too high and the empty ones too low, so the real gap may be much wider than r²SCAN's, as it was by 1.5 to 2 eV in our tests of three dioxides.", "With spin–orbit coupling a gap in r²SCAN is usually too narrow, so it needn't be nearer the real one than the gap without.", "r²SCAN can choose the wrong magnetic order, or give one to a crystal that really has none."], "caution": "Some of these results are doubtful; see the notes after them.", "values": {"electron_mass_mₑ": 3.2, "electron_masses_by_direction_mₑ": {"along b": 1.9, "along c": 2.3, "along a": "over 50"}, "electron_density_of_states_mass_mₑ": 6.3, "effective_density_of_conduction_states_at_300_K_per_cm3": 4e+20, "conduction_bottom_at": "zone-boundary point k = (0, 0.5, 0.5)", "distance_to_the_next_conduction_band_of_its_spin_eV": 0.0, "hole_mass_mₑ": "over 50", "hole_masses_by_direction_mₑ": {"along c": "over 50", "along b": "over 50", "along a": "over 50"}, "hole_density_of_states_mass_mₑ": 42, "effective_density_of_valence_states_at_300_K_per_cm3": 6.9e+21, "valence_top_at": "zone-boundary point k = (0, 0.5, 0)", "distance_to_the_next_valence_band_of_its_spin_eV": 0.0}, "structure": {"cell": {"a": 10.429, "b": 6.014, "c": 5.096}, "sites": [["Li", "4a", 0, 0, 0], ["Li", "4c", 0.0755, 0.25, 0.4593], ["Np", "4c", 0.2609, 0.25, 0.0128], ["O", "4c", 0.1028, 0.25, 0.8251], ["O", "4c", 0.412, 0.25, 0.2167], ["O", "8d", 0.1638, 0.0127, 0.2653]], "relaxed_in": "r²SCAN", "starting_structure": "a guess, made by putting other elements into another crystal's structure, and relaxing or resizing it with learned potentials"}, "ground_state": {"method": "r²SCAN", "program": "dft", "energy_above_hull_meV_per_atom": 0, "magnetic_order": "antiferromagnetic"}, "notes_on_the_results": {"notes": ["Electrons, whose edge lies at the zone-boundary point k = (0, 0.5, 0.5): 1.93 mₑ along b, 2.34 along c and 880 along a, with a harmonic mean of 3.17. Their density-of-states mass, with all bands and valleys, is 6.30 mₑ. At the edge's own wavevector, the next band of its spin lies 0.01 eV higher. Among the states within 0.1 eV of the edge, that vertical distance falls to zero.", "Holes, whose edge lies at the zone-boundary point k = (0, 0.5, 0): 82 mₑ along c, 3500 along b and 17000 along a, with a harmonic mean of 240. Their density-of-states mass, with all bands and valleys, is 42.3 mₑ. Two bands of one spin meet at the edge, to within 5 meV.", "HSE06 puts the conduction bottom at Γ, so the electrons' masses may differ from these.", "The gap of these bands, 1.61 eV, is well under HSE06's, 3.69, so their edges may be other states than the real ones, or have other shapes."], "on_the_method": {"known_error": "We have no test on magnets or on bands as narrow as its electrons' and holes', whose masses depend strongly on the functional, and whose real carriers often hop as small polarons."}}, "run_times": {"this_property": ["r²SCAN single point with band energies, 5 runs (28 atoms, 120 k-points, spin-polarised): from 34 s (bands at 1 k-point) to 4.0 min (bands at 320 k-points) on 16 vCPUs, summing to 11 min.", "BoltzTraP2, band interpolation and Boltzmann transport (28 atoms, 16 bands, 252 irreducible k-points): 4 s on 4 vCPUs (AMD EPYC).", "Together these used 2.9 vCPU-hours."]}}